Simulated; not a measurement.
{"formula": "SnTe2", "space_group": "I4/mmm", "property": "Bader charges", "method": {"name": "r²SCAN+rVV10, with Bader's analysis of the density", "program": "our DFT code", "known_error": "In our tests on over 100 crystals, our DFT code's and VASP's mean charges of an element differed by 0.01 e in the median, and by about 0.3 e at most, in perchlorates, where our DFT code's match a calculation with all the electrons."}, "notes": ["Sites are numbered by element in the order of the structure's list, and are given only where an element's atoms differ by 0.05 e or more.", "A Bader charge is not an oxidation state: in a salt it's usually smaller, and in an alloy it also counts how the atoms share the space.", "Our own script averages the atoms' charges, and gives any maximum of the density on a bond between two like atoms of a non-metal or metalloid to those atoms.", "Electrons between the atoms, as in an electride, count as an atom's unless the density has a maximum there.", "The values leave out spin–orbit coupling."], "structure": {"cell": {"a": 4.364, "c": 19.792}, "sites": [["Sn", "4e", 0, 0, 0.1633], ["Te", "4c", 0, 0.5, 0], ["Te", "4e", 0, 0, 0.3139]], "relaxed_in": "r²SCAN+rVV10", "starting_structure": "a calculated one from the Alexandria database"}, "values": {"mean_charges_e": {"Sn": 0.73, "Te": -0.36}, "charges_of_unlike_sites_e": {"Te1": -0.12, "Te2": -0.61}, "mean_basin_volumes_Å3": {"Sn": 25.0, "Te": 34.6}}, "ground_state": {"method": "r²SCAN+rVV10", "program": "our DFT code", "energy_above_hull_meV_per_atom": 79, "magnetic_order": "none"}, "notes_on_the_results": {"notes": ["The remaining notes are on the crystal's structure and ground state.", "Another structure of this formula, one built by analogy with a form of SnS₂, in space group P6_3mc, lies 36 meV per atom below the crystal."]}, "run_times": {"this_property": ["Our DFT code, r²SCAN+rVV10 single point with Bader charges (6 atoms, 512 k-points): 23 s on 4 vCPUs (AMD EPYC)."]}}